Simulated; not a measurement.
{"formula": "Y6GeSi2S3", "space_group": "C2/m", "property": "Bader charges", "method": {"name": "r²SCAN, with Bader's analysis of the density", "program": "our DFT code", "known_error": "In our tests on over 100 crystals, our DFT code's and VASP's mean charges of an element differed by 0.01 e in the median, and by about 0.3 e at most, in perchlorates, where our DFT code's match a calculation with all the electrons."}, "notes": ["A Bader charge is not an oxidation state: in a salt it's usually smaller, and in an alloy it also counts how the atoms share the space.", "Our own script averages the atoms' charges, and gives any maximum of the density on a bond between two like atoms of a non-metal or metalloid to those atoms.", "Electrons between the atoms, as in an electride, count as an atom's unless the density has a maximum there."], "values": {"mean_charges_e": {"Y": 1.77, "Ge": -1.99, "Si": -2.01, "S": -1.53}, "mean_basin_volumes_Å3": {"Y": 15.8, "Ge": 33.2, "Si": 33.1, "S": 29.1}}, "structure": {"cell": {"a": 17.684, "b": 4.039, "c": 8.118, "beta": 103.73}, "sites": [["Y", "4i", 0.1662, 0, 0.0863], ["Y", "4i", 0.1677, 0, 0.5812], ["Y", "4i", 0.4989, 0, 0.7512], ["Ge", "2a", 0, 0, 0], ["Si", "4i", 0.3333, 0, 0.6664], ["S", "2c", 0, 0, 0.5], ["S", "4i", 0.3334, 0, 0.1665]], "relaxed_in": "r²SCAN", "starting_structure": "a calculated one from the Alexandria database"}, "ground_state": {"method": "r²SCAN", "program": "our DFT code", "energy_above_hull_meV_per_atom": 49, "magnetic_order": "none"}, "run_times": {"this_property": ["Our DFT code, r²SCAN single point with Bader charges (12 atoms, 288 k-points): 13 s on 16 vCPUs (AMD EPYC)."]}}